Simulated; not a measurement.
{"formula": "CaCoSi2O6", "space_group": "C2/c", "property": "refractive index and optical absorption", "method": {"name": "r²SCAN+U by independent particles, moved to HSE06's gap, without excitons, local fields, phonons or spin–orbit coupling", "program": "dft", "known_error": "We have no test on magnets, and in our tests on 54 other crystals with direct gaps over 1.2 eV, it missed the refractive index measured below the gap by 3% on average."}, "notes": ["In a magnet one shift for all transitions is crude, and those within an ion's own shell, which colour many such crystals, are missing.", "The onsets share the error of HSE06's gap. In our tests on 44 magnetic insulators of 3d metals, HSE06 missed the measured gap, mostly an edge of absorption, by 0.7 eV on average, and was usually too wide.", "The remaining notes are on the crystal's structure and ground state.", "In our tests on oxides, the gap in r²SCAN with a U missed measured ones by 0.5 eV on average, and was about as often too wide as too narrow.", "r²SCAN+U can choose the wrong magnetic order, or give one to a crystal that really has none."], "structure": {"cell": {"a": 9.813, "b": 8.95, "c": 5.263, "beta": 105.63}, "sites": [["Ca", "4e", 0, 0.2016, 0.25], ["Co", "4e", 0, 0.5927, 0.25], ["Si", "8f", 0.213, 0.0927, 0.768], ["O", "8f", 0.1173, 0.4107, 0.1469], ["O", "8f", 0.1387, 0.249, 0.6765], ["O", "8f", 0.1497, 0.0186, 0.0041]], "relaxed_in": "r²SCAN+U (U = 2.3 eV on Co)", "starting_structure": "a measured one from the Crystallography Open Database"}, "values": {"refractive_index_at_long_wavelengths": 1.72, "electronic_permittivity": 2.95, "refractive_index_at_589_nm": 1.74, "refractive_index_at_589_nm_by_polarisation": {"at 33° from c": 1.72, "along b": 1.74, "at 49° from a": 1.75}, "birefringence_at_long_wavelengths": 0.031, "birefringence_at_589_nm": 0.032, "abbe_number": 63, "onset_of_direct_absorption_at_1_per_μm_eV": 4.91, "onset_above_band_gap_eV": 0.17, "onset_of_direct_absorption_at_10_per_μm_eV": 7.29, "direct_absorption_at_589_nm_per_μm": 0, "efficiency_of_an_ideal_solar_cell_0.5_μm_thick_by_direct_absorption_percent": 0.0}, "ground_state": {"method": "r²SCAN+U", "program": "dft", "energy_above_hull_meV_per_atom": 0, "magnetic_order": "antiferromagnetic"}, "notes_on_the_results": {"notes": ["Every transition is moved up by 1.10 eV, which makes the least direct gap 4.76 eV, as in HSE06. That is also its band gap, to within 0.02 eV.", "The transition across r²SCAN+U's least direct gap is weak: its Kane energy 2|p|²/m is 0.01 eV, as a mean over polarisations. That is summed over the 2 transitions within about 0.03 eV of the lowest. No transition at that point up to 3.0 eV higher has a mean Kane energy of 1 eV.", "Some polarisation reaches 1 per μm at 4.77 eV, and each has done so by 5.33 eV. But they don't all reach it at once until 6.21 eV.", "Up to 12 eV, the mean ε₂, smoothed, has a peak of 3.5 at 11.4 eV."]}, "run_times": {"this_property": ["HSE06 single point with band energies (40 atoms, 16 k-points, bands at 2 k-points, spin-polarised): 8.9 min on 16 vCPUs (AMD EPYC).", "r²SCAN+U single point with independent-particle optics, 2 runs (40 atoms, 84 k-points, spin-polarised): 76 s (1 k-point for the optics, 103 empty bands) and 46 min (144 empty bands) on 16 vCPUs.", "Together these used 15 vCPU-hours."]}}